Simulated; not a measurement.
{"formula": "NiIrTeO6", "space_group": "P-31c", "property": "lattice thermal conductivity", "of": {"temperature_K": 300}, "method": {"name": "the phonons' Boltzmann equation with three-phonon, four-phonon and isotope scattering but none by electrons or spins, and wave-like tunnelling between branches, on forces from r²SCAN+U", "program": "The DFT code, phono3py 4.13 and FourPhonon 1.3, with our own scripts for the force constants", "known_error": "In our test on six metals, against the lattice's part in published calculations that have the electrons' scattering, three came within 15% and three were about 2 to 4 times too high, and four carbides and nitrides that we checked for their high values were 4 to 9 times too high."}, "notes": ["The crystal is taken as perfectly ordered, and any mixing of its elements on one kind of site, as in a solid solution, would usually lower the conductivity, and greatly if their masses differ widely.", "The conductivity is a mean over directions, for the perfect lattice as it is at 0 K, whether or not that survives to this temperature.", "The force constants were fitted to the forces in 78 randomly displaced supercells, without the long-range forces of Born charges, which need a gap.", "The strongest bonds set the cubic forces' share, which says little of a loosely held atom.", "The carriers' medians are weighted by the heat that each mode carries, and that of the free path needn't be the product of the other two. These medians follow whichever modes still carry the heat, so more scattering can raise them.", "Branches are counted from the lowest at each wavevector.", "The phonons' mesh has 405 wavevectors, and a listed mode's share of the heat is that of all its equivalent wavevectors together. The modes nearest Γ also stand for the longer waves that the mesh misses, so their shares, and those of the lowest frequencies, depend on the mesh.", "Tunnelling between branches is in the conductivity, and is left out of the shares of the heat and of the medians.", "The heat capacity and the diffusivity too are the vibrations' alone.", "The supercells' electrons are smeared by 0.2 eV, which weakens any anomaly that comes from the Fermi surface.", "Wavevectors q are in the reciprocal axes of the conventional cell.", "The values leave out spin–orbit coupling.", "The remaining notes are on the crystal's structure and ground state.", "The magnetic orders were compared without spin–orbit coupling, which is strong on Ir, and can change which is lowest.", "r²SCAN+U can choose the wrong magnetic order, or give one to a crystal that really has none."], "caution": "Some of these results are doubtful; see the notes after them.", "structure": {"cell": {"a": 5.147, "c": 8.687}, "sites": [["Ni", "2b", 0, 0, 0], ["Ir", "2c", "1/3", "2/3", 0.25], ["Te", "2d", "2/3", "1/3", 0.25], ["O", "12i", 0.0052, 0.349, 0.6311]], "relaxed_in": "r²SCAN+U (U = 2.4 eV on Ni)", "starting_structure": "a calculated one from the Alexandria database"}, "values": {"conductivity_W_per_m_K": 9.6, "conductivity_by_axis_W_per_m_K": {"a": 11, "b": 11, "c": 6.8}, "isotopically_pure_conductivity_W_per_m_K": 9.7, "conductivity_in_100_nm_grains_W_per_m_K": 5.8, "conductivity_by_axis_within_one_100_nm_grain_W_per_m_K": {"a": 6.6, "b": 6.6, "c": 4.3}, "frequency_below_which_heat_is_carried_in_100_nm_grains_cm-1": {"50%": 88, "90%": 235}, "percent_of_heat_by_the_lowest_three_branches_in_100_nm_grains": 50, "lattice_thermal_diffusivity_mm2_per_s": 3.4, "isochoric_heat_capacity_MJ_per_m3_K": 2.79, "heat_carriers": {"median_free_path_nm": 45, "median_speed_km_per_s": 2.9, "median_lifetime_ps": 14, "percent_of_heat_capacity_that_carries_half_the_heat": 1.1}, "frequency_below_which_heat_is_carried_cm-1": {"50%": 64, "90%": 154}, "percent_of_heat_by_frequency_cm-1": {"0 to 50": 28, "50 to 100": 45, "100 to 150": 16, "150 to 200": 3, "200 to 250": 2, "250 to 300": 2, "over 300": 3}, "percent_of_heat_by_branch": {"1": 20, "2": 26, "3": 18, "4": 8, "5": 9, "6": 6, "7 to 54": 13}, "modes_that_carry_the_most_heat": [{"branch": 3, "at": "q = (1/9, 0, 0)", "equivalent_wavevectors": 6, "frequency_cm-1": 52, "speed_km_per_s": 6.2, "lifetime_ps": 35, "percent_of_heat": 8.1}, {"branch": 2, "at": "q = (1/9, 0, 0)", "equivalent_wavevectors": 6, "frequency_cm-1": 29, "speed_km_per_s": 3.4, "lifetime_ps": 110, "percent_of_heat": 8.1}, {"branch": 1, "at": "q = (1/9, 0, 1/5)", "equivalent_wavevectors": 12, "frequency_cm-1": 33, "speed_km_per_s": 2.9, "lifetime_ps": 77, "percent_of_heat": 6.7}, {"branch": 3, "at": "q = (1/9, 0, 1/5)", "equivalent_wavevectors": 12, "frequency_cm-1": 62, "speed_km_per_s": 5.5, "lifetime_ps": 14, "percent_of_heat": 4.5}, {"branch": 2, "at": "q = (1/9, 0, 1/5)", "equivalent_wavevectors": 12, "frequency_cm-1": 34, "speed_km_per_s": 3.2, "lifetime_ps": 30, "percent_of_heat": 3.1}, {"branch": 3, "at": "q = (0, 0, 1/5)", "equivalent_wavevectors": 2, "frequency_cm-1": 35, "speed_km_per_s": 4.5, "lifetime_ps": 63, "percent_of_heat": 2.6}, {"branch": 5, "at": "q = (2/9, 0, 1/5)", "equivalent_wavevectors": 12, "frequency_cm-1": 106, "speed_km_per_s": 5.2, "lifetime_ps": 7.5, "percent_of_heat": 1.6}, {"branch": 2, "at": "q = (1/9, 1/9, 0)", "equivalent_wavevectors": 6, "frequency_cm-1": 47, "speed_km_per_s": 3.2, "lifetime_ps": 30, "percent_of_heat": 1.4}], "heat_capacity_weighted_anharmonic_linewidth_percent_of_frequency": 1.3, "cubic_forces_at_classical_thermal_displacements_percent_of_harmonic": 13, "four_phonon_percent_of_heat_carrying_phonons_scattering": 4, "tunnelling_percent_of_conductivity": 3}, "ground_state": {"method": "r²SCAN+U", "program": "dft", "energy_above_hull_meV_per_atom": 91, "magnetic_order": "ferrimagnetic", "kind_of_order_is_decided_in_this_method": false}, "notes_on_the_results": {"notes": ["The forces are those of the ferrimagnetic state that was calculated, at 0 K. Its spins or orbitals then have less symmetry than the crystal, so the fit averages the force constants over their domains, and misses the harmonic forces by 2.8%. Heat that the spins carry is left out, and so is their scattering of phonons. That scattering would lower the lattice's part, above all where the spins are disordered.", "In r²SCAN+U the crystal has no gap, or one of under 0.1 eV. Heat that electrons carry, which is most of a good metal's, is left out, and so is their scattering of phonons. In our test, InAs, InSb and black phosphorus, whose calculated gaps are under 0.1 eV, came within 13% of their measured conductivities. Cu, TiC and θ-TaN came within 15% of the lattice's part in published calculations that have that scattering, but W was 4 times as high. Al was about 2 to 3.5 times as high as published even without it. TiN, HfN, TaC and NbC, which were checked for their high values, were 4 to 9 times as high as published lattice parts.", "The conductivity would be 4% higher without four-phonon scattering, and unchanged in the relaxation-time approximation.", "Our own correction for the longest sound waves, which phono3py's mesh samples poorly, gives 15% of the conductivity.", "The grains' walls are taken to scatter every phonon. The conductivity in grains includes 0.27 W/(m K) of tunnelling, which was calculated again with the walls' scattering added to the modes' widths. The values by axis within one grain include tunnelling.", "By the fitted force constants, the lowest optical mode at Γ is 80 cm⁻¹, moving the atoms mostly perpendicular to c, with 49% of its kinetic energy on Ir, 32% on Te and 19% on O; and the lowest mode of the waves that double the cell, at A, is 53 cm⁻¹, moving the atoms mostly perpendicular to c, with 44% of its kinetic energy on Ir, 28% on Te and 20% on O. A mode can be low because its atoms are heavy, so these shares needn't show which atom is held most loosely.", "A separate calculation of its harmonic spectrum, by frozen waves, found no imaginary mode at its own wavevectors.", "The remaining notes are on the crystal's structure and ground state.", "The magnetic order is undecided, since the lowest states are too close to rank with confidence.", "The Ir ions lie on a symmetry axis and, by a rough count from the net moment, may have their d level partly filled. Uniform strains that split it led to no clearly lower state, but no run started from a Jahn–Teller distortion that alternates from ion to ion. So r²SCAN+U could have missed a gap that needs such a distortion, or an order of the orbitals or charges.", "The crystal comes out as a metal with its U, which suits insulators: a U favours moments, and an order of charges or orbitals that would open a gap can be missed.", "Spin–orbit coupling takes the ground state's density of states at the Fermi level from 0.31 to 0.41 per eV per atom."]}, "run_times": {"this_property": ["Drawing of randomly displaced supercells: 2 s on 4 vCPUs (Intel Xeon).", "r²SCAN+U single point, 82 runs (spin-polarised): from 32 s (54 atoms, 3×3×3 k-mesh) to 7.6 min (90 atoms, 48 k-points) on 16 vCPUs, summing to 3.0 h.", "phono3py and FourPhonon, phonon Boltzmann transport with three-phonon scattering and randomly sampled four-phonon processes, after a fit of force constants to given forces (18 atoms, 405 three-phonon q-points): 3.5 min on 16 vCPUs (AMD EPYC).", "Together these used 48 vCPU-hours."]}}